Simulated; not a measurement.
{"formula": "MgRuP", "space_group": "Pnma", "property": "orbital make-up of the electronic states", "method": {"name": "r²SCAN, with Löwdin's projections of the states", "program": "our DFT code", "known_error": "In our tests on 61 crystals, our DFT code and VASP agreed within 0.05 eV on a centre and 1 point on a share nine times in ten, but another choice of orbitals often changes a share by 10 to 60% of itself, and typically moves a centre by 0.1 eV, or by 0.3 for an early metal's d and 0.7 for a metal's p."}, "notes": ["Our DFT code projects the states on free atoms' orbitals, made orthogonal by Löwdin's method, and our own script averages over energy, so counts and shares are approximate.", "A shell's centre is the mean energy of the middle 80% of its filled states, over all its element's atoms, and its marks are the means around their 10% and 90% points. Its count includes its share of the bonds, so a formally empty shell has one too.", "Energies are from the Fermi level, and states are counted down to −12 eV, or −17 for P 3p. A shell may have gaps between its marks, so its centre is a mean and needn't be a level. Weight in a distant band can pull a mark far out, and the centre too.", "Densities of states are of both spins, and are converged to about 5%, except beside narrow peaks and in dips. Those at the Fermi level are averaged over about 0.1 eV, so beside a steep edge they take in its tail.", "The rest of the states lies in shells that aren't named, such as most elements' outer s, or in no orbital, as between the atoms. Most metals' empty p shells aren't projected on, so their neighbours' counts and shares take in part of that weight."], "structure": {"cell": {"a": 6.493, "b": 3.885, "c": 6.942}, "sites": [["Mg", "4c", 0.0172, 0.25, 0.1666], ["Ru", "4c", 0.1523, 0.25, 0.5487], ["P", "4c", 0.2935, 0.25, 0.8683]], "relaxed_in": "r²SCAN", "starting_structure": "a calculated one from the Open Quantum Materials Database"}, "values": {"filled_shells": {"Ru 4d": {"electrons_per_atom": 7.6, "centre_eV": -2.94, "lower_mark_eV": -5.9, "upper_mark_eV": -0.9}, "P 3p": {"electrons_per_atom": 3.8, "centre_eV": -5.08, "lower_mark_eV": -6.8, "upper_mark_eV": -1.9}}, "states_at_the_fermi_level_per_eV_per_atom": 0.4, "mean_states_per_eV_per_atom_in_ranges_from_the_fermi_level": {"−1.5 to 0 eV": 0.52, "−0.3 to 0 eV": 0.5, "0 to 0.3 eV": 0.36, "0 to 1.5 eV": 0.35}, "shares_at_the_fermi_level_percent": {"Ru 4d": 60, "P 3p": 22, "the rest": 17}, "states_at_the_fermi_level_per_eV_per_atom_of_its_element": {"Ru 4d": 0.73, "P 3p": 0.27}}, "ground_state": {"method": "r²SCAN", "program": "our DFT code", "energy_above_hull_meV_per_atom": 0, "magnetic_order": "none"}, "notes_on_the_results": {"notes": ["Within 1.5 eV of the Fermi level the density of states, per eV and atom and averaged over about 0.1 eV, is highest (0.91) at the lower end of that range. Within 1.5 eV of the Fermi level it is lowest (0.23) at +0.55 eV."]}, "run_times": {"this_property": ["Our DFT code, r²SCAN single point with density of states (12 atoms, 270 k-points, 1,700-point k-mesh for the density of states): 28 s on 16 vCPUs (AMD EPYC)."]}}